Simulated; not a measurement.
{"formula": "LiTa3O8", "space_group": "C2/c", "property": "lattice thermal conductivity", "of": {"temperature_K": 300}, "method": {"name": "the phonons' Boltzmann equation with three-phonon, four-phonon and isotope scattering, and wave-like tunnelling between branches, on forces from r²SCAN", "program": "The DFT code, phono3py 4.13 and FourPhonon 1.3, with our own scripts for the force constants", "known_error": "In our test of r²SCAN near 300 K on 44 crystals that are bonded in three dimensions, it lay typically 13% above single crystals' measured values and 50% above polycrystals', and one in ten was off by a factor of 2."}, "notes": ["The crystal is taken as perfectly ordered, and any mixing of its elements on one kind of site, as in a solid solution, would usually lower the conductivity, and greatly if their masses differ widely.", "The conductivity is a mean over directions, for the perfect lattice as it is at 0 K, whether or not that survives to this temperature.", "The force constants were fitted to the forces in 70 randomly displaced supercells, with Born charges found by perturbation theory with r²SCAN.", "The strongest bonds set the cubic forces' share, which says little of a loosely held atom.", "The carriers' medians are weighted by the heat that each mode carries, and that of the free path needn't be the product of the other two. These medians follow whichever modes still carry the heat, so more scattering can raise them.", "Branches are counted from the lowest at each wavevector.", "The phonons' mesh has 270 wavevectors, and a listed mode's share of the heat is that of all its equivalent wavevectors together. The modes nearest Γ also stand for the longer waves that the mesh misses, so their shares, and those of the lowest frequencies, depend on the mesh.", "Tunnelling between branches is in the conductivity, and is left out of the shares of the heat and of the medians. Tunnelling isn't calculated again for any figure in grains, with one isotope or without four-phonon scattering.", "The grains' walls are taken to scatter every phonon.", "Wavevectors q are in the reciprocal axes of the conventional cell.", "The values leave out spin–orbit coupling.", "The remaining notes are on the crystal's structure and ground state.", "In a wide-gap oxide of Ti, V, Nb, Ta, Mo or W, the gap in r²SCAN is typically 0 to 15% below the measured edge of absorption, by our tests."], "caution": "The crystal's structure or ground state is in some doubt; see the notes after the results.", "values": {"conductivity_W_per_m_K": 3.3, "conductivity_by_axis_W_per_m_K": {"a": 3.0, "b": 2.9, "c": 4.1}, "isotopically_pure_conductivity_W_per_m_K": 3.3, "conductivity_in_100_nm_grains_W_per_m_K": 2.6, "lattice_thermal_diffusivity_mm2_per_s": 1.2, "isochoric_heat_capacity_MJ_per_m3_K": 2.71, "heat_carriers": {"median_free_path_nm": 22, "median_speed_km_per_s": 2.3, "median_lifetime_ps": 8.9, "percent_of_heat_capacity_that_carries_half_the_heat": 0.73}, "frequency_below_which_heat_is_carried_cm-1": {"50%": 52, "90%": 167}, "percent_of_heat_by_frequency_cm-1": {"0 to 50": 49, "50 to 100": 28, "100 to 150": 11, "150 to 200": 3, "200 to 250": 2, "250 to 300": 1, "300 to 350": 1, "over 350": 5}, "percent_of_heat_by_branch": {"1": 30, "2": 20, "3": 17, "4": 4, "5": 4, "6": 3, "7 to 72": 22}, "modes_that_carry_the_most_heat": [{"branch": 1, "at": "q = (1/5, 1/3, 0)", "equivalent_wavevectors": 4, "frequency_cm-1": 29, "speed_km_per_s": 2.3, "lifetime_ps": 59, "percent_of_heat": 4.3}, {"branch": 1, "at": "q = (0, 0, 1/9)", "equivalent_wavevectors": 2, "frequency_cm-1": 22, "speed_km_per_s": 3.0, "lifetime_ps": 65, "percent_of_heat": 3.6}, {"branch": 2, "at": "q = (0, 1/3, 0)", "equivalent_wavevectors": 2, "frequency_cm-1": 30, "speed_km_per_s": 2.8, "lifetime_ps": 42, "percent_of_heat": 3.0}, {"branch": 3, "at": "q = (1/5, 0, 0)", "equivalent_wavevectors": 2, "frequency_cm-1": 35, "speed_km_per_s": 4.7, "lifetime_ps": 19, "percent_of_heat": 2.6}, {"branch": 3, "at": "q = (0, 1/3, 0)", "equivalent_wavevectors": 2, "frequency_cm-1": 45, "speed_km_per_s": 4.5, "lifetime_ps": 12, "percent_of_heat": 2.2}, {"branch": 1, "at": "q = (1/5, 0, −1/9)", "equivalent_wavevectors": 2, "frequency_cm-1": 29, "speed_km_per_s": 2.5, "lifetime_ps": 60, "percent_of_heat": 2.1}, {"branch": 1, "at": "q = (1/5, 0, 1/9)", "equivalent_wavevectors": 2, "frequency_cm-1": 26, "speed_km_per_s": 2.5, "lifetime_ps": 55, "percent_of_heat": 1.9}, {"branch": 1, "at": "q = (0, 1/3, 0)", "equivalent_wavevectors": 2, "frequency_cm-1": 26, "speed_km_per_s": 2.7, "lifetime_ps": 28, "percent_of_heat": 1.9}], "heat_capacity_weighted_anharmonic_linewidth_percent_of_frequency": 3.2, "cubic_forces_at_classical_thermal_displacements_percent_of_harmonic": 14, "four_phonon_percent_of_heat_carrying_phonons_scattering": 9, "tunnelling_percent_of_conductivity": 15}, "structure": {"cell": {"a": 9.429, "b": 11.564, "c": 5.044, "beta": 90.94}, "sites": [["Li", "4e", 0, 0.1572, 0.25], ["Ta", "4e", 0, 0.6692, 0.25], ["Ta", "8f", 0.2406, 0.0868, 0.7463], ["O", "8f", 0.1167, 0.197, 0.6048], ["O", "8f", 0.1165, 0.3219, 0.0754], ["O", "8f", 0.1325, 0.4366, 0.5818], ["O", "8f", 0.1461, 0.0491, 0.064]], "relaxed_in": "r²SCAN", "starting_structure": "a calculated one from the Materials Project"}, "ground_state": {"method": "r²SCAN", "program": "dft", "energy_above_hull_meV_per_atom": 0, "magnetic_order": "none"}, "notes_on_the_results": {"notes": ["The conductivity would be 9% higher without four-phonon scattering, and unchanged in the relaxation-time approximation.", "Our own correction for the longest sound waves, which phono3py's mesh samples poorly, gives 14% of the conductivity.", "A separate calculation of its harmonic spectrum, by frozen waves, found no imaginary mode at its own wavevectors.", "The remaining notes are on the crystal's structure and ground state.", "Learned potentials relaxed some other structures of this formula and put them higher, and DFT didn't calculate them, so one may still be lower."]}, "run_times": {"this_property": ["Drawing of randomly displaced supercells: 3 s on 4 vCPUs (Intel Xeon).", "r²SCAN single point, 68 runs: from 8 s (72 atoms, 6 k-points) to 73 s (120 atoms, 2×2×2 k-mesh) on 16 vCPUs, summing to 26 min.", "r²SCAN single point, 6 runs (72 atoms, 4 k-points): 19 to 31 s each on 4 vCPUs, summing to 2.2 min.", "r²SCAN DFPT permittivity and Born charges with their ground state (24 atoms, 36 k-points, 288-point k-mesh for the field's response in a reduced basis): 3.0 min on 16 vCPUs (AMD EPYC).", "phono3py and FourPhonon, phonon Boltzmann transport with three-phonon scattering and randomly sampled four-phonon processes, after a fit of force constants to given forces (24 atoms, 270 three-phonon q-points): 7.7 min on 16 vCPUs (Intel Xeon).", "Together these used 9.9 vCPU-hours."]}}